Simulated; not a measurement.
{"formula": "Na2MnTiS4", "space_group": "P2/m", "property": "magnetic ground state among collinear orders", "method": {"name": "r²SCAN", "program": "dft", "known_error": "On metals of V to Ni other than oxides and halides in our tests, it told rightly whether a magnet has a net moment or is an antiferromagnet in 82 of 96, made strong magnets' net moments 14% too large on average, and gave moments to 13 of 22 that have no magnetic order. Its competing phases and elements may have used any of our builds. Put on one zero, their energies agreed within 0.13 meV per atom in nine of ten, but about one magnetic run in fifty ended in another state."}, "notes": ["The moments are spins alone, and a site's is that within a sphere whose radius is about 0.4 of its atom's shortest bond.", "The polarisation is averaged over about 0.1 eV.", "Without a U, r²SCAN can turn an insulating sulfide or selenide with moments into a metal, as r²SCAN did GaV₄S₈ in our tests, though most such metals had no gap in HSE06 either.", "r²SCAN can give a metal moments that are too large, or that the real one lacks, and can choose the wrong order."], "caution": "Some of these results are doubtful; see the notes after them.", "structure": {"cell": {"a": 6.424, "b": 3.599, "c": 6.85, "beta": 108.45}, "sites": [["Na", "1a", 0, 0, 0], ["Na", "1e", 0.5, 0.5, 0], ["Mn", "1f", 0, 0.5, 0.5], ["Ti", "1g", 0.5, 0, 0.5], ["S", "2m", 0.243, 0, 0.7043], ["S", "2n", 0.2763, 0.5, 0.2863]], "relaxed_in": "r²SCAN", "starting_structure": "a calculated one, made by putting other elements into a structure from the Materials Project or the Crystallography Open Database and relaxing it with the learned potential PET-OMat"}, "values": {"magnetic_order": "ferromagnetic", "kind_of_order_is_decided_in_this_method": false, "net_moment_μB_per_formula_unit": 5.0, "magnetisation_T": 0.39, "site_moments_μB": {"Mn": 4.18, "Ti": 0.34}, "spin_polarisation_at_fermi_level_percent": 100, "whole_band_gap_of_the_insulating_spin_eV": 1.18, "list_of_orders": [{"order": "parallel spins", "energy_meV_per_magnetic_atom": 0}, {"order": "spins opposed in none of the Mn–Mn pairs at 3.60 Å, none at 6.42 Å and all at 6.85 Å", "energy_meV_per_magnetic_atom": 1.3}, {"order": "spins opposed in all of the Mn–Mn pairs at 3.60 Å, all at 6.42 Å and all at 6.85 Å", "energy_meV_per_magnetic_atom": 4.5}, {"order": "spins opposed in all of the Mn–Mn pairs at 3.60 Å, all at 6.42 Å and none at 6.85 Å", "energy_meV_per_magnetic_atom": 6.2}]}, "ground_state": {"method": "r²SCAN", "program": "dft", "energy_above_hull_meV_per_atom": 8}, "notes_on_the_results": {"notes": ["By their coarse meshes of k-points, the list's energies can be several meV off.", "The magnetic order is undecided, since the lowest states are too close to rank with confidence. One of them has a net moment of 0.1 μB per formula unit, and the values are for another.", "This is the lowest state found from 12 collinear starts. The list's distances and energies, per Mn, are from rougher runs with fewer k-points, on the structure relaxed from parallel spins. With the two compared states relaxed and with the full k-points, the best other state (spins opposed in all of the pairs at 3.60 Å, all at 6.42 Å and all at 6.85 Å) lies 2.5 meV per Mn higher. The list leaves out further states, from +6.2 up.", "It is a half-metal, with its gap in the minority spin."]}}